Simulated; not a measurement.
{"property": "energy of a planar fault", "host": "Ge", "host_structure": "hexagonal-diamond", "fault": "I2 stacking fault on (0 0 0 1)", "series": ["The I2 stacking fault on (0 0 0 1) in hexagonal-diamond crystals", "Planar faults in hexagonal-diamond Ge"], "definition": "The energy is the excess over the perfect crystal, for each unit of the fault's area. A negative energy means that the faulted crystal lies below the perfect one.", "method": "r²SCAN in our DFT code, with plane waves and PAW, in a periodic cell of 32 atoms with no vacuum, and one fault in its 53 Å. The stacking defines the structure, so none was searched for. The atoms and the cell relaxed along the normal, keeping the threefold symmetry. The plane waves faded out smoothly about a cutoff of 360 eV, with Gaussian smearing of 0.01 eV, and energies are taken to zero width. It was relaxed on 7×7×1 (generalised) k-points, and its energy is on 12×12×1. Our DFT code's search for lower electronic states ran on each final structure, and included magnetic ones. HSE06, PBEsol and LDA repeated it as single points on r²SCAN's structures, at 300, 300 and 300 eV. The structures were scaled by 1.000 for PBEsol and 0.990 for LDA, which brings the pure host to that functional's own volume. HSE06 took the coarser mesh, and its energies add r²SCAN's change from that to the finer one. TASK gave band edges alone. As one of a random few per cent, r²SCAN's single points were repeated in VASP 6.6.1, at 520 eV and from our DFT code's moments, on the coarser mesh and with our DFT code's change to the finer one added. There is no spin–orbit coupling, and no vibration or temperature. Neighbours are listed out to 2.99 Å, or to 1.22 times the nearest one's distance if that is more.", "known_errors": "Against measured intrinsic, I2 and single Shockley faults in 20 semiconductors, the median error was 10% (6 mJ/m²) in r²SCAN, 11% in HSE06, 18% in PBEsol and 29% in LDA. r²SCAN missed by a factor of 1.7 to 4.6 in ZnO, where it was low, and in GaN, InN, BeO, ZnS and ZnSe, where it was high. Other stackings' energies weren't checked. Cells half as long again moved 14 faults' energies by 1.2 mJ/m² (0.5%) on average, and at most by 9 (2.5%).", "fault_energy_mJ_per_m2": {"r2SCAN": -85.0, "HSE06": -76.3, "PBEsol": -77.6, "LDA": -81.0, "r2SCAN in VASP": -84.2}, "agreement": "The methods agree on the sign. They span 8.7, or 11% of their mean size.", "band_edges": {"about": "These are one-electron levels of the repeated cell, with no exciton. Each shift is from the perfect crystal's edge, aligned by the atoms' potentials midway between faults, and a narrowing over the gap means that the bands overlap. r²SCAN looked for the edges at the crystal's valleys and along lines of the plane's zone, and the other functionals took its best k-points, which are in the cell's first two reciprocal vectors. A share is a level's within 7 Å of a fault's middle, where 25% of the atoms lie. A level that the fault binds weakly or repels depends on the faults' spacing. A shift away from the gap comes from the repetition, and a lone fault has none. Against 12 measured falls of an exciton's energy at stacking faults, HSE06's narrowing had a median error of 23% (0.03 eV). It was within 15% for six of seven faults in 4H-SiC and 78% too large for the (4,1) fault, and 31 to 52% too small in GaN, ZnO and GaAs. Other boundaries' levels weren't checked. Cells half as long again moved five narrowings by 0.02 eV (14%) on average, and more than doubled 3C-SiC's, which is polar.", "HSE06": {"perfect_gap_eV": 0.397, "narrowing_eV": -0.026, "last_filled_level": {"shift_eV": -0.017, "share_near_a_fault": 0.12, "k_in_the_plane": [0.0, 0.0]}, "first_empty_level": {"shift_eV": 0.008, "share_near_a_fault": 0.06, "k_in_the_plane": [0.0, 0.0]}}, "r2SCAN": {"perfect_gap_eV": 0.097, "narrowing_eV": -0.024, "last_filled_level": {"shift_eV": -0.017, "share_near_a_fault": 0.12, "k_in_the_plane": [0.0, 0.0]}, "first_empty_level": {"shift_eV": 0.007, "share_near_a_fault": 0.06, "k_in_the_plane": [0.0, 0.0]}}, "TASK": {"perfect_gap_eV": 0.494, "narrowing_eV": -0.025, "last_filled_level": {"shift_eV": -0.017, "share_near_a_fault": 0.13, "k_in_the_plane": [0.0, 0.0]}, "first_empty_level": {"shift_eV": 0.007, "share_near_a_fault": 0.05, "k_in_the_plane": [0.0, 0.0]}}, "agreement_on_the_narrowing": "The methods agree on the sign. They span 0.002, or 8% of their mean size."}, "at_the_fault_r2SCAN": {"energy_for_each_cell_of_the_plane_meV": -73.4, "area_of_that_cell_ang2": 13.83, "on_the_coarser_mesh_mJ_per_m2": -83.5, "expansion_along_the_normal_ang": -0.05, "before_relaxing_mJ_per_m2": -81.7, "layers_by_cubic_or_hexagonal_stacking": "hhhhhhhcchhhhhhh", "nearest_inequivalent_atoms": [{"element": "Ge", "height_ang": -3.69, "stacking": "hexagonal", "neighbours_ang": "3 Ge at 2.451, 1 Ge at 2.474", "bader_charge_e": 0.0}, {"element": "Ge", "height_ang": -2.87, "stacking": "cubic", "neighbours_ang": "4 Ge at 2.452", "bader_charge_e": 0.0}, {"element": "Ge", "height_ang": -0.41, "stacking": "cubic", "neighbours_ang": "3 Ge at 2.450, 1 Ge at 2.455", "bader_charge_e": 0.0}]}, "perfect_crystal_r2SCAN": {"space_group": "P6_3/mmc (194)", "unstrained_cell_to_which_the_indices_refer": {"a_ang": 3.997, "b_ang": 3.997, "c_ang": 6.604, "alpha": 90.0, "beta": 90.0, "gamma": 120.0}, "bulk_modulus_at_fixed_shape_and_sites_GPa": 72, "unstrained_gap_eV": 0.1, "atoms": [{"element": "Ge", "neighbours_ang": "3 Ge at 2.453, 1 Ge at 2.470", "bader_charge_e": 0.0}]}, "structure_r2SCAN": {"space_group": "R-3m (166)", "cell_ang": [[3.997, 0.0, 0.0], [1.998, 3.461, 0.0], [-1.998, -1.154, 52.786]], "atoms_ang": ["Ge 0.000 0.000 0.025", "Ge 0.000 0.000 2.496", "Ge 1.998 1.154 3.327", "Ge 1.998 1.154 5.797", "Ge 0.000 0.000 6.628", "Ge 0.000 0.000 9.099", "Ge 1.998 1.154 9.930", "Ge 1.998 1.154 12.401", "Ge 0.000 0.000 13.232", "Ge 0.000 0.000 15.703", "Ge 1.998 1.154 16.534", "Ge 1.998 1.154 19.004", "Ge 0.000 0.000 19.835", "Ge 0.000 0.000 22.309", "Ge 1.998 1.154 23.136", "Ge 1.998 1.154 25.591", "Ge 3.997 2.307 26.413", "Ge 3.997 2.307 28.868", "Ge 0.000 0.000 29.695", "Ge 0.000 0.000 32.169", "Ge 3.997 2.307 33.000", "Ge 3.997 2.307 35.470", "Ge 0.000 0.000 36.301", "Ge 0.000 0.000 38.772", "Ge 3.997 2.307 39.603", "Ge 3.997 2.307 42.074", "Ge 0.000 0.000 42.905", "Ge 0.000 0.000 45.376", "Ge 3.997 2.307 46.207", "Ge 3.997 2.307 48.678", "Ge 0.000 0.000 49.509", "Ge 0.000 0.000 51.979"]}, "run_times": ["r²SCAN relaxation of the perfect crystal, in our DFT code (4 atoms): 14 s on 8 vCPUs (AMD EPYC).", "r²SCAN relaxation of a fault, with single points of it and of the perfect crystal, in our DFT code (32 atoms): 286 s on 16 vCPUs (Intel Xeon 6975P-C).", "HSE06 single points on r²SCAN's structures, in our DFT code (32 atoms): 2,034 s on 16 vCPUs (Intel Xeon).", "PBEsol search for the perfect crystal's volume, in our DFT code (4 atoms): 8 s on 8 vCPUs (Intel Xeon).", "PBEsol single points on r²SCAN's structures, in our DFT code (32 atoms): 159 s on 16 vCPUs (Intel Xeon).", "LDA search for the perfect crystal's volume, in our DFT code (4 atoms): 8 s on 8 vCPUs (Intel Xeon).", "LDA single points on r²SCAN's structures, in our DFT code (32 atoms): 482 s on 16 vCPUs (Intel Xeon).", "TASK single points on r²SCAN's structures, in our DFT code (32 atoms): 1,761 s on 16 vCPUs (Intel Xeon)."]}